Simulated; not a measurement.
{"series": "a proton's hop in amorphous HfO₂, towards the channel's middle, in a stack of amorphous HfO₂ on amorphous InGaZn₄O₇, by its depth at interface 2, amorphous InGaZn₄O₇ over amorphous HfO₂", "what_changes": "its depth, and with it the local bonds and strain, which differ from site to site", "about": "These values are gathered from the members' own records, and the series may have further members that aren't given here. A pair of members is compared in the methods that have both. The methods disagree on it if two put it in opposite orders, each by more than any stated margin, and it's otherwise too close to tell if one is within that margin. Signs are counted likewise. A percentage is null where the mean size is within the margin. Agreement between methods doesn't show that they're right.", "quantities": [{"quantity": "the barrier from the start, in eV", "methods_and_checks": ["Plane-wave PAW DFT, with waves that fade out about a cutoff of 510 eV and end at 561, the one k-point (¼, ¼, ¼) and 0.01 eV of Gaussian smearing. A learned potential proposed each route, and r²SCAN and HSE06 each relaxed its ends and its elastic band, unless a member's note says otherwise. The other hybrids are single points on HSE06's path, and the other functionals on r²SCAN's. Each member has its own lowest route, so the partner atoms can differ, as well as what the series changes. A route has a start and an end. Each is this route's own local minimum, with the reactants or the products side by side, and their lowest form can lie well under it. Against 10 measured activation energies of H₂'s reaction with dangling bonds and of the H's loss, with zero-point terms, HSE06 was 0.35 eV off on average (16% of their size). That missed our marks, but beat predicting no change between like cases. The others' mean misses were: HISS 0.36 eV (17%), r²SCAN 0.39 eV (18%). At the Si and Ge of a channel, its barriers counted from H₂ in the gas were on average 0.33 eV too low (21%), and its energies to free an H atom 0.48 eV too high (18%). Some of the measured barriers count from H₂ dissolved in the oxide, which could move that first error by 0.1 eV (6%) either way. Those are all in Si, SiGe, SiC or SiO₂, and no other material's, passivant's or step's energy was checked."], "members": [{"member": "at a depth of -0.1 Å (O188, which was bonded to two Hf and one Zn)", "note": "The two paths differ in whether Ga3–O193, Zn51–O93 and Hf180–O214 change, so some of the functionals' spread may come from that.", "HSE06": 0.47, "HISS": 0.44, "r²SCAN": 0.51}, {"member": "at a depth of 0.8 Å (O209, which was bonded to three Hf)", "note": "In HSE06 the program warned that an end may lie above its minimum, which would make the barrier from it too low. In HSE06 an atom over 5 Å away moves by over 0.4 Å between the ends, so the energies may include a change in the stack itself. The two paths differ in whether Zn59–O122 changes, so some of the functionals' spread may come from that.", "HSE06": 0.16, "HISS": 0.19, "r²SCAN": 0.18}, {"member": "at a depth of 1.8 Å (O108, which was bonded to three Hf)", "HSE06": 0.8, "HISS": 0.88, "r²SCAN": 0.8}, {"member": "at a depth of 3.1 Å (O206, which was bonded to three Hf and one Zn)", "note": "In r²SCAN another route's end, with the products placed otherwise, lies 0.41 eV under this one's, so the barrier from there is that much higher. The two paths differ in whether Hf168–O218, O70–Hf153, O75–Hf165, O119–Hf171, Hf144–H264, Hf160–O227, Ga3–O67, Hf146–O237 and Hf171–O227 change, so some of the functionals' spread may come from that.", "HSE06": 0.42, "HISS": 0.46, "r²SCAN": 0.24}], "agreement": {"margin": 0.05, "all methods": {"on_each_member's_sign": {"agree": 4, "disagree": 0}, "on_each_pair's_order": {"agree": 5, "disagree": 0, "too_close_to_tell": 1}}, "HISS against HSE06": {"on_each_member's_sign": {"agree": 4, "disagree": 0}, "on_each_pair's_order": {"agree": 5, "disagree": 0, "too_close_to_tell": 1}, "mean_difference": 0.03, "mean_absolute_difference_as_percent_of_the_mean_size": 9.7, "mean_absolute_difference_in_changes_between_members_as_percent_of_their_mean_size": 17.3}, "r²SCAN against HSE06": {"on_each_member's_sign": {"agree": 4, "disagree": 0}, "on_each_pair's_order": {"agree": 5, "disagree": 0, "too_close_to_tell": 1}, "mean_difference": -0.03, "mean_absolute_difference_as_percent_of_the_mean_size": 13.0, "mean_absolute_difference_in_changes_between_members_as_percent_of_their_mean_size": 34.5}}}, {"quantity": "the reverse barrier, in eV", "methods_and_checks": ["Plane-wave PAW DFT, with waves that fade out about a cutoff of 510 eV and end at 561, the one k-point (¼, ¼, ¼) and 0.01 eV of Gaussian smearing. A learned potential proposed each route, and r²SCAN and HSE06 each relaxed its ends and its elastic band, unless a member's note says otherwise. The other hybrids are single points on HSE06's path, and the other functionals on r²SCAN's. Each member has its own lowest route, so the partner atoms can differ, as well as what the series changes. A route has a start and an end. Each is this route's own local minimum, with the reactants or the products side by side, and their lowest form can lie well under it. Against 10 measured activation energies of H₂'s reaction with dangling bonds and of the H's loss, with zero-point terms, HSE06 was 0.35 eV off on average (16% of their size). That missed our marks, but beat predicting no change between like cases. The others' mean misses were: HISS 0.36 eV (17%), r²SCAN 0.39 eV (18%). At the Si and Ge of a channel, its barriers counted from H₂ in the gas were on average 0.33 eV too low (21%), and its energies to free an H atom 0.48 eV too high (18%). Some of the measured barriers count from H₂ dissolved in the oxide, which could move that first error by 0.1 eV (6%) either way. Those are all in Si, SiGe, SiC or SiO₂, and no other material's, passivant's or step's energy was checked."], "members": [{"member": "at a depth of -0.1 Å (O188, which was bonded to two Hf and one Zn)", "note": "The two paths differ in whether Ga3–O193, Zn51–O93 and Hf180–O214 change, so some of the functionals' spread may come from that.", "HSE06": 0.53, "HISS": 0.55, "r²SCAN": 0.53}, {"member": "at a depth of 0.8 Å (O209, which was bonded to three Hf)", "note": "In HSE06 the program warned that an end may lie above its minimum, which would make the barrier from it too low. In HSE06 an atom over 5 Å away moves by over 0.4 Å between the ends, so the energies may include a change in the stack itself. The two paths differ in whether Zn59–O122 changes, so some of the functionals' spread may come from that.", "HSE06": 0.19, "HISS": 0.23, "r²SCAN": 0.16}, {"member": "at a depth of 1.8 Å (O108, which was bonded to three Hf)", "HSE06": 0.2, "HISS": 0.29, "r²SCAN": 0.18}, {"member": "at a depth of 3.1 Å (O206, which was bonded to three Hf and one Zn)", "note": "In r²SCAN another route's end, with the products placed otherwise, lies 0.41 eV under this one's, so the barrier from there is that much higher. The two paths differ in whether Hf168–O218, O70–Hf153, O75–Hf165, O119–Hf171, Hf144–H264, Hf160–O227, Ga3–O67, Hf146–O237 and Hf171–O227 change, so some of the functionals' spread may come from that.", "HSE06": 0.26, "HISS": 0.26, "r²SCAN": 0.22}], "agreement": {"margin": 0.05, "all methods": {"on_each_member's_sign": {"agree": 4, "disagree": 0}, "on_each_pair's_order": {"agree": 3, "disagree": 0, "too_close_to_tell": 3}}, "HISS against HSE06": {"on_each_member's_sign": {"agree": 4, "disagree": 0}, "on_each_pair's_order": {"agree": 3, "disagree": 0, "too_close_to_tell": 3}, "mean_difference": 0.0375, "mean_absolute_difference_as_percent_of_the_mean_size": 12.7, "mean_absolute_difference_in_changes_between_members_as_percent_of_their_mean_size": 26.9}, "r²SCAN against HSE06": {"on_each_member's_sign": {"agree": 4, "disagree": 0}, "on_each_pair's_order": {"agree": 4, "disagree": 0, "too_close_to_tell": 2}, "mean_difference": -0.0225, "mean_absolute_difference_as_percent_of_the_mean_size": 7.6, "mean_absolute_difference_in_changes_between_members_as_percent_of_their_mean_size": 12.0}}}, {"quantity": "the reaction energy, in eV", "methods_and_checks": ["Plane-wave PAW DFT, with waves that fade out about a cutoff of 510 eV and end at 561, the one k-point (¼, ¼, ¼) and 0.01 eV of Gaussian smearing. A learned potential proposed each route, and r²SCAN and HSE06 each relaxed its ends and its elastic band, unless a member's note says otherwise. The other hybrids are single points on HSE06's path, and the other functionals on r²SCAN's. Each member has its own lowest route, so the partner atoms can differ, as well as what the series changes. A route has a start and an end. Each is this route's own local minimum, with the reactants or the products side by side, and their lowest form can lie well under it. Against 10 measured activation energies of H₂'s reaction with dangling bonds and of the H's loss, with zero-point terms, HSE06 was 0.35 eV off on average (16% of their size). That missed our marks, but beat predicting no change between like cases. The others' mean misses were: HISS 0.36 eV (17%), r²SCAN 0.39 eV (18%). At the Si and Ge of a channel, its barriers counted from H₂ in the gas were on average 0.33 eV too low (21%), and its energies to free an H atom 0.48 eV too high (18%). Some of the measured barriers count from H₂ dissolved in the oxide, which could move that first error by 0.1 eV (6%) either way. Those are all in Si, SiGe, SiC or SiO₂, and no other material's, passivant's or step's energy was checked."], "members": [{"member": "at a depth of -0.1 Å (O188, which was bonded to two Hf and one Zn)", "note": "The two paths differ in whether Ga3–O193, Zn51–O93 and Hf180–O214 change, so some of the functionals' spread may come from that.", "HSE06": -0.06, "HISS": -0.11, "r²SCAN": -0.02}, {"member": "at a depth of 0.8 Å (O209, which was bonded to three Hf)", "note": "In HSE06 the program warned that an end may lie above its minimum, which would make the barrier from it too low. In HSE06 an atom over 5 Å away moves by over 0.4 Å between the ends, so the energies may include a change in the stack itself. The two paths differ in whether Zn59–O122 changes, so some of the functionals' spread may come from that.", "HSE06": -0.03, "HISS": -0.04, "r²SCAN": 0.01}, {"member": "at a depth of 1.8 Å (O108, which was bonded to three Hf)", "HSE06": 0.59, "HISS": 0.6, "r²SCAN": 0.62}, {"member": "at a depth of 3.1 Å (O206, which was bonded to three Hf and one Zn)", "note": "In r²SCAN another route's end, with the products placed otherwise, lies 0.41 eV under this one's, so the barrier from there is that much higher. The two paths differ in whether Hf168–O218, O70–Hf153, O75–Hf165, O119–Hf171, Hf144–H264, Hf160–O227, Ga3–O67, Hf146–O237 and Hf171–O227 change, so some of the functionals' spread may come from that.", "HSE06": 0.16, "HISS": 0.2, "r²SCAN": 0.01}], "agreement": {"margin": 0.05, "all methods": {"on_each_member's_sign": {"agree": 1, "disagree": 0, "too_close_to_tell": 3}, "on_each_pair's_order": {"agree": 3, "disagree": 0, "too_close_to_tell": 3}}, "HISS against HSE06": {"on_each_member's_sign": {"agree": 3, "disagree": 0, "too_close_to_tell": 1}, "on_each_pair's_order": {"agree": 5, "disagree": 0, "too_close_to_tell": 1}, "mean_difference": -0.0025, "mean_absolute_difference_as_percent_of_the_mean_size": 13.1, "mean_absolute_difference_in_changes_between_members_as_percent_of_their_mean_size": 13.6}, "r²SCAN against HSE06": {"on_each_member's_sign": {"agree": 1, "disagree": 0, "too_close_to_tell": 3}, "on_each_pair's_order": {"agree": 3, "disagree": 0, "too_close_to_tell": 3}, "mean_difference": -0.01, "mean_absolute_difference_as_percent_of_the_mean_size": 31.0, "mean_absolute_difference_in_changes_between_members_as_percent_of_their_mean_size": 27.1}}}]}